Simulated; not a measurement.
{"formula": "CaF2", "space_group": "Pnma", "property": "point defect", "of": {"defect": "interstitial Cu"}, "method": {"name": "HSE06 supercell at one k-point, with the atoms held where r²SCAN left them after a search in PBEsol, and corrected for its size", "program": "VASP 6.6.1, with our DFT code for the band gap and the permittivities, and pydefect 0.10.1 for the correction", "known_error": "Twelve levels of V to Ni in five semiconductors, none an oxide or halide, lay 0.2 eV too near the valence band on average and up to 0.75."}, "notes": ["Charges from +3 to −3 were calculated, in a supercell of 72 atoms whose images lie 9.8 Å apart. There, at one mean-value k-point, away from Γ, VASP relaxed 22 defect structures with PBEsol, and then, with r²SCAN, the best at each charge that the defect held. A relaxation stops, often at its first step in the second functional, once it is predicted to gain under 4 meV more in the first or 8 meV in the second, and that gain is counted. One that runs out of steps may have up to 50 meV left. The size correction (after Kumagai and Oba) uses a static permittivity of 10.0 to 11.6 by axis.", "The remaining notes are on the crystal's structure and ground state.", "A real form can lie above another if it is made at high pressure or temperature. DFT can also misrank two forms, as r²SCAN puts rutile above anatase, and hcp Co above bcc.", "The gap of a halide in r²SCAN is typically 25 to 35% too narrow, by our tests."], "caution": "Some of these results are doubtful; see the notes after them.", "structure": {"cell": {"a": 5.927, "b": 3.563, "c": 6.972}, "sites": [["Ca", "4c", 0.2492, 0.25, 0.111], ["F", "4c", 0.3573, 0.25, 0.426], ["F", "4c", 0.479, 0.25, 0.8355]], "relaxed_in": "r²SCAN", "starting_structure": "a calculated one from the Materials Project"}, "values": {"host_band_gap_eV": 10.02, "stable_charges": [2, 1, -1], "further_charges_may_be_stable": true, "transition_levels": [{"charges": "+2/+1", "above_valence_band_eV": 3.69, "below_conduction_band_eV": 6.33}, {"charges": "+1/-1", "above_valence_band_eV": 7.12, "below_conduction_band_eV": 2.89}]}, "ground_state": {"method": "r²SCAN", "program": "our DFT code", "energy_above_hull_meV_per_atom": 35, "magnetic_order": "none"}, "notes_on_the_results": {"notes": ["VASP then ran HSE06 on seven of the defect's structures and on the perfect cell, with the atoms held. Those are the states that were stable in r²SCAN or might become so, with any other spin that lay lowest in PBEsol but that neither of the two could hold, and the hybrid hasn't tested any other charge. The valence-band top is the perfect cell's highest level, moved by r²SCAN's step from its k-point to the true top, and the gap of 10.0 eV is HSE06's by our DFT code.", "The study in r²SCAN has these doubts. At a charge of +3, but for the move of the valence-band top to HSE06's, holes are bound hardly more deeply than in the perfect crystal, if at all, and may lie on the host. So that charge isn't counted. A charge more negative than −1 would be unusual for this defect, and isn't counted. Its last electrons may be trapped on the host's atoms beside it. Whether a charge more positive than +2 is stable isn't known, since that turns on an energy that this method can't give. Whether a charge more negative than −1 is stable isn't known, since that turns on an energy that this method can't give. The hybrid ran only on its structures, so a level beside a charge of +3 and −2 isn't settled here either.", "As the Fermi level rises through the gap, the defect's charge seems to go from +2 to +1, then −1, then −2, then −3. (+2/+1) lies 3.69 eV above the valence-band top and 6.33 eV below the conduction-band bottom. (+1/−1) lies 7.12 eV above the valence-band top and 2.89 eV below the conduction-band bottom. It takes more than one electron at once (negative U), and there the charge 0 lies 0.78 eV higher. (−1/−2) isn't settled, and came out 9.15 eV above the valence-band top and 0.86 eV below the conduction-band bottom. (−2/−3) isn't settled, and came out 9.83 eV above the valence-band top and 0.19 eV below the conduction-band bottom.", "Counting from the valence-band top, the study from r²SCAN's energies, in the same gap, has (+3/+2) at 0.52 eV; (+2/+1) at 3.53 eV; (+1/−1) at 7.02 eV; (−1/−2) at 8.96 eV; (−2/−3) at 9.67 eV. Not all of that study's levels are settled.", "At a charge of +1, it has 4 F at 1.87 to 2.12 Å. At a charge of +2, with one unpaired electron and 78% of the atoms' spin on one Cu, it has 5 F at 1.81 to 1.99 Å. At a charge of −1, it has 7 F at 2.64 to 3.21 Å and 5 Ca at 2.69 to 2.77 Å, and one F atom has moved 3.7 Å away from it. At a charge of −2, with one unpaired electron and 80% of the atoms' spin on one Cu and four Ca, it has 5 Ca at 2.61 to 2.81 Å and 6 F at 2.72 to 3.04 Å, and one F atom has moved 3.6 Å away from it. At a charge of −3, with two unpaired electrons and 72% of the atoms' spin on one Cu and four Ca, it has 5 Ca at 2.52 to 2.76 Å and 5 F at 2.85 to 3.05 Å, and one F atom has moved 3.7 Å away from it.", "Where Cu has a partly filled d or f shell, its levels are less sure, since its structures and spins come from semilocal functionals, and a hybrid too can misplace such a shell. That near the conduction-band bottom, and at so high a charge, (−2/−3) may not lie in the gap at all, given the error of the correction for the cell's size.", "Each charge's spin was chosen at a k-point that splits degenerate levels, and in PBEsol unless another came close there, so a higher one may be the true one. Only its likeliest places were calculated, so a lower one may have been missed. At a charge of −1, −2 and −3 it has pushed one F so far that it may have taken that atom's site, and left that atom as the interstitial. The two may then cost less apart. Only the nearest neighbours are listed, so longer bonds may be left out.", "HSE06 often makes so wide a gap too narrow, by a few tenths of an eV or, in the widest, by over 2 eV, so levels may lie further from one edge or both than is given, and one just inside the true gap may be missed.", "The remaining notes are on the crystal's structure and ground state.", "The crystal lies 35 meV per atom above another structure of this formula, a measured one (COD 2300449) in space group Fm-3m."]}, "run_times": {"this_property": ["Our DFT code, r²SCAN single point (12 atoms, 60 k-points): 6 s on 4 vCPUs (AMD EPYC).", "Our DFT code, HSE06 single point (12 atoms, 32 k-points): 14 s on 16 vCPUs (AMD EPYC).", "Our DFT code, r²SCAN single point with band energies (12 atoms, 160 k-points, bands at 4 k-points): 9 s on 4 vCPUs (AMD EPYC).", "Our DFT code, r²SCAN DFPT Γ-point phonons, permittivity and Born charges with their ground state (12 atoms, 60 k-points, further k-points of its own for the field's response): 15 s on 16 vCPUs (AMD EPYC).", "pydefect, finite-size charge corrections, 33 runs: 2 to 3 s each on 4 vCPUs, summing to 70 s.", "Its runs, timed or not, include those on the perfect crystal, and the semilocal search for the defect's structures."]}}